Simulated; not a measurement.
{"formula": "MgRh4Zn7", "space_group": "P-1", "property": "Bader charges", "method": {"name": "r²SCAN, with Bader's analysis of the density", "program": "our DFT code", "known_error": "In our tests on over 100 crystals, our DFT code's and VASP's mean charges of an element differed by 0.01 e in the median, and by about 0.3 e at most, in perchlorates, where our DFT code's match a calculation with all the electrons."}, "notes": ["Sites are numbered by element in the order of the structure's list, and are given only where an element's atoms differ by 0.05 e or more.", "A Bader charge is not an oxidation state: in a salt it's usually smaller, and in an alloy it also counts how the atoms share the space.", "Our own script averages the atoms' charges, and gives any maximum of the density on a bond between two like atoms of a non-metal or metalloid to those atoms.", "Electrons between the atoms, as in an electride, count as an atom's unless the density has a maximum there."], "values": {"mean_charges_e": {"Mg": 1.57, "Rh": -0.75, "Zn": 0.2}, "charges_of_unlike_sites_e": {"Zn1": -0.02, "Zn2": 0.27, "Zn3": 0.21, "Zn4": 0.24}, "mean_basin_volumes_Å3": {"Mg": 5.4, "Rh": 18.2, "Zn": 12.8}}, "structure": {"cell": {"a": 5.212, "b": 5.745, "c": 6.27, "alpha": 74.95, "beta": 80.86, "gamma": 67.96}, "sites": [["Mg", "1a", 0, 0, 0], ["Rh", "2i", 0.1821, 0.3417, 0.6925], ["Rh", "2i", 0.3875, 0.8156, 0.6835], ["Zn", "1d", 0.5, 0, 0], ["Zn", "2i", 0.1132, 0.1705, 0.3664], ["Zn", "2i", 0.2503, 0.4909, 0.0188], ["Zn", "2i", 0.3158, 0.6547, 0.3527]], "relaxed_in": "r²SCAN", "starting_structure": "a calculated one from the Alexandria database"}, "ground_state": {"method": "r²SCAN", "program": "our DFT code", "energy_above_hull_meV_per_atom": 104, "magnetic_order": "none"}, "run_times": {"this_property": ["Our DFT code, r²SCAN single point with Bader charges (12 atoms, 560 k-points): 19 s on 16 vCPUs (AMD EPYC)."]}}